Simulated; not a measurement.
{"formula": "ZnIn2Te4", "space_group": "P-42m", "property": "large polarons", "method": {"name": "r²SCAN+rVV10, by Fröhlich's model and Feynman's solution of it, from the band masses, the Born charges and the vibrations at Γ, with the response to a field in r²SCAN", "program": "dft", "known_error": "In our tests on six simple semiconductors and halides, the electrons' coupling lay within 20% of the value that follows from measurements in five (listed by Devreese, arXiv:cond-mat/0004497) and was half of it in CuCl (whose measured phonon we took from memory), and holes, edges of d or f bands and compounds of Pb, Bi or Po weren't tested."}, "notes": ["Spin–orbit coupling is left out. Where an edge is made of the levels of In or Te, other than s levels, it can change that carrier's mass severalfold, and the other values change with the mass.", "Masses are in electron masses, at the polar phonons' energy from each band edge, and α is the Fröhlich coupling. The model leaves out short-range forces, which can trap a carrier whatever its α.", "The remaining notes are on the crystal's structure and ground state.", "Without spin–orbit coupling, a narrow gap in r²SCAN+rVV10 of a compound of Sb, Te, Hg or Tl can be too wide as well as too narrow.", "With spin–orbit coupling a gap in r²SCAN+rVV10 is usually too narrow, so it needn't be nearer the real one than the gap without."], "caution": "Some of these results are doubtful; see the notes after them.", "values": {"electron_frohlich_coupling": null, "electron_polaron_binding_meV": null, "electron_polaron_mass_m_e": null, "hole_frohlich_coupling": 0.569, "hole_polaron_binding_meV": 11, "hole_polaron_mass_m_e": 0.56, "mean_longitudinal_polar_phonon_meV": 20}, "structure": {"cell": {"a": 6.19, "c": 6.115}, "sites": [["Zn", "1a", 0, 0, 0], ["In", "2f", 0.5, 0, 0.5], ["Te", "4n", 0.2647, 0.2647, 0.2139]], "relaxed_in": "r²SCAN+rVV10", "starting_structure": "a calculated one from the Alexandria database"}, "ground_state": {"method": "r²SCAN+rVV10", "program": "dft", "energy_above_hull_meV_per_atom": 0, "magnetic_order": "none"}, "notes_on_the_results": {"notes": ["ε∞ is 8.79 and ε₀ is 11.9, and 1/ε∞ − 1/ε₀, as a mean over directions, is 0.0298. The longitudinal polar modes that screen most lie between 8 and 24 meV.", "Electrons, at Γ: the conductivity mass is 0.20, and α uses ⟨√m⟩² = 0.20, over 2 bands. Summed over the polar modes, α is 0.36, and with a mean phonon of 20 meV the length √(ħ/2mω) is 31.4 Å. The polaron is bound by 7.0 meV, and its mass is 0.21. None of these numbers for the electrons counts as a value, since in r²SCAN+rVV10 another valley at A, or a flat stretch of the band, lies within 0.05 eV of their edge, and the model leaves that out.", "Holes, at Γ: the conductivity mass is 0.50, and α uses ⟨√m⟩² = 0.50, over 2 bands. Summed over the polar modes, α is 0.57, and with a mean phonon of 20 meV the length √(ħ/2mω) is 19.7 Å. The polaron is bound by 11.2 meV, and its mass is 0.56. By direction and band, the masses run from about 0.11 to 3.7 or more, so one mass stands for them only roughly.", "With so narrow a calculated gap, ε∞ and a light band's mass can be far off, and the polarons' values with them."]}, "run_times": {"this_property": ["r²SCAN+rVV10 finite-difference Γ-point phonons with their ground state (7 atoms, 5×5×5 k-mesh): 54 s on 16 vCPUs (Intel Xeon).", "r²SCAN DFPT permittivity and Born charges with their ground state (7 atoms, 5×5×5 k-mesh, 7×7×7 k-mesh for the density and further k-points of its own for the field's response): 21 s on 16 vCPUs (AMD EPYC).", "r²SCAN+rVV10 single point with band energies, 3 runs (7 atoms, 36 k-points): from 7 s (bands at 3 k-points) to 34 s (bands at 49 k-points) on 4 vCPUs (Intel Xeon), summing to 49 s.", "Together these used 23 vCPU-minutes."]}}